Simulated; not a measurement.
{"formula": "Zn2SnSiN4", "space_group": "I-4", "property": "Seebeck coefficient against doping and temperature", "of": {"carriers": "electrons"}, "method": {"name": "Boltzmann equation at a constant relaxation time, on HSE06's bands with spin–orbit coupling, as our own script fitted them to its levels and r²SCAN's", "program": "The DFT code and BoltzTraP2 26.3.1", "known_error": "In our only tests with gaps over 1 eV in r²SCAN, on three oxides and TiCoSb, whose gaps reach 2.2 eV, it fell short of all 14 measured coefficients, typically by a third."}, "notes": ["BoltzTraP2 interpolated the bands from 380 k-points that symmetry leaves distinct, and misses further points near the edges by about 2 meV.", "Each mass is that of one parabolic band with as many electrons and the same conductivity or Seebeck coefficient.", "The values without an axis are for grains of all orientations side by side.", "While one sign of carrier conducts, the coefficient depends on how the relaxation time changes with energy, and not on its length. The second set of values has scattering in proportion to the density of states, which in doped crystals missed measurements by more, nearly always falling short, and sometimes had the wrong sign.", "The highest power factor is sought among the dopings of 10¹⁷ to 10²¹ per cm³ that give the coefficient the carriers' own sign, and leave the Fermi level within 0.5 eV of the gap.", "Doping only moves the Fermi level in the static crystal's bands, which is crude at 10²¹ per cm³. Phonon drag and polarons are left out, and whether the crystal can be so doped or so heated isn't calculated.", "The remaining notes are on the crystal's structure and ground state.", "The gap in r²SCAN is typically 20 to 30% too narrow, by our tests."], "caution": "Some of these results are doubtful; see the notes after them.", "structure": {"cell": {"a": 4.589, "c": 8.936}, "sites": [["Zn", "2a", 0, 0, 0], ["Zn", "2c", 0, 0.5, 0.25], ["Sn", "2b", 0, 0, 0.5], ["Si", "2d", 0, 0.5, 0.75], ["N", "8g", 0.2197, 0.2762, 0.8626]], "relaxed_in": "r²SCAN", "starting_structure": "a calculated one from the Open Quantum Materials Database"}, "values": {"net_doping_per_cm3": [1e+18, 1e+19, 1e+20, 1e+21], "seebeck_coefficient_microvolt_per_K": {"300 K": [-309, -132, -36, null], "600 K": [-400, -210, -70, null], "900 K": [-454, -261, -100, null]}, "seebeck_coefficient_with_scattering_by_density_of_states_microvolt_per_K": {"300 K": [-260, -95, -18, null], "600 K": [-348, -162, -37, null], "900 K": [-400, -208, -58, null]}, "seebeck_coefficient_by_axis_microvolt_per_K": {"a": {"300 K": [-309, -132, -35, null], "600 K": [-400, -210, -69, null], "900 K": [-454, -261, -100, null]}, "c": {"300 K": [-310, -133, -36, null], "600 K": [-400, -210, -70, null], "900 K": [-455, -262, -101, null]}}, "conductivity_over_relaxation_time_1e18_per_ohm_m_s": {"300 K": [0.12, 1.1, 9.7, null], "600 K": [0.11, 1.1, 9.5, null], "900 K": [0.1, 1.0, 9.3, null]}, "conductivity_over_relaxation_time_by_axis_1e18_per_ohm_m_s": {"a": {"300 K": [0.12, 1.1, 9.8, null], "600 K": [0.11, 1.1, 9.6, null], "900 K": [0.11, 1.0, 9.4, null]}, "c": {"300 K": [0.11, 1.1, 9.5, null], "600 K": [0.11, 1.1, 9.4, null], "900 K": [0.1, 1.0, 9.2, null]}}, "fermi_level_above_the_conduction_band_bottom_eV": {"300 K": [-0.02, 0.06, 0.3, null], "600 K": [-0.11, 0.03, 0.29, null], "900 K": [-0.21, -0.02, 0.28, null]}, "conductivity_mass_in_electron_masses": {"300 K": [0.24, 0.25, 0.29, null], "600 K": [0.26, 0.26, 0.3, null], "900 K": [0.27, 0.27, 0.3, null]}, "seebeck_mass_in_electron_masses": {"300 K": [0.24, 0.24, 0.26, null], "600 K": [0.24, 0.24, 0.26, null], "900 K": [0.25, 0.25, 0.26, null]}, "highest_power_factor_over_relaxation_time_1e10_W_per_m_K2_s": {"300 K": 2.0, "600 K": 5.5, "900 K": 9.8}, "doping_at_that_power_factor_per_cm3": {"300 K": 1e+19, "600 K": 3e+19, "900 K": 6e+19}, "seebeck_coefficient_at_that_power_factor_microvolt_per_K": {"300 K": -130, "600 K": -131, "900 K": -134}, "gap_of_these_bands_eV": 2.76}, "ground_state": {"method": "r²SCAN", "program": "dft", "energy_above_hull_meV_per_atom": 26, "magnetic_order": "none"}, "notes_on_the_results": {"notes": ["The bands are r²SCAN's, corrected by a fit to HSE06's own levels at 61 k-points. Near the edges the fit misses a point that is left out of it by about 3 meV, on average.", "The bands have a gap of 2.76 eV, against a gap of 1.83 eV in r²SCAN with spin–orbit coupling.", "Within 0.3 eV of their bottom, the conduction bands have minima at Γ (one valley).", "A null Seebeck coefficient at one doping is where the Fermi level would lie over 0.5 eV beyond the gap, which wasn't calculated."]}, "run_times": {"this_property": ["r²SCAN+SOC single point with band energies, 5 runs (8 atoms, 5×5×5 k-mesh): from 8 s (bands at 24 k-points) to 17 s (bands at 148 k-points) on 16 vCPUs (AMD EPYC), summing to 61 s.", "r²SCAN+SOC single point with band energies, 2 runs (8 atoms, 5×5×5 k-mesh): 11 s (bands at 14 k-points) and 15 s (bands at 18 k-points) on 4 vCPUs (AMD EPYC).", "Gaussian-process model of a hybrid's correction to the bands, 3 runs: 2 s each on 4 vCPUs (AMD EPYC), summing to 6 s.", "HSE06+SOC single point with band energies, 2 runs (8 atoms, 4×4×4 k-mesh, light settings): 50 s (bands at 20 k-points) and 55 s (bands at 27 k-points) on 16 vCPUs (AMD EPYC).", "BoltzTraP2, band interpolation and Boltzmann transport (8 atoms, 10 bands, 380 irreducible k-points): 10 s on 4 vCPUs (AMD EPYC).", "BoltzTraP2, band interpolation and search for valleys (8 atoms, 10 bands, 380 irreducible k-points): 6 s on 4 vCPUs (AMD EPYC).", "Together these used 47 vCPU-minutes."]}}